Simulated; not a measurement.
{"material": "amorphous SiO₂/largely crystalline HfO₂ with an oxide layer of 75% Rb and 25% Mg", "family": "dipole layers between amorphous silica and largely crystalline hafnia", "design": {"dopant": "Rb", "codopant": "Mg", "share": 25}, "added_cations_1e14_per_cm2": {"Mg": 1.81, "Rb": 5.44}, "method": "Learned potentials made this structure. NEP89 quenched the two films, and PET-MAD relaxed them, and then, with every mass set to 25 u, melted the middle of the stack at 5000 K, held it at 3200 K for 4.5 ps, cooled it to 1400 K in 9 ps and then to 100 K, and relaxed it. r²SCAN at 500 eV (PAW, Γ point, dipole correction) then relaxed it for up to 12 steps, towards 0.12 eV/Å. Atoms tagged 0 stayed where the potentials put them, and those tagged 2 moved as one body. The undoped stacks' and crystalline oxides' values were calculated beforehand in the DFT code, with the same PAW files. A threshold shift is the vacuum step of a blank, which is the same stack with a layer of HfO₂, less this stack's.", "check_against_measurements": "This method missed its check: for six elements, differences between mean shifts were 0.32 V off, where 0.25 was allowed and predicting no change gives 0.44. That supports a large change's direction, and not its size. The other quantities are unchecked. No measured shift was compared for Rb.", "limits": "There is no silicon channel, gate metal or fixed charge, and the layer was put at the interface by hand. The potentials have no explicit long-range electrostatics. PET-MAD's energies favour large dipoles more than r²SCAN's do, so it probably exaggerates differences between layers. The slab's free faces can set its gap. The melt's height is fixed by an assumed volume for each oxide, which the added thickness mostly repeats.", "note": "This is one small glass. Its step scatters from glass to glass by 0.6 to 1.2 V, depending on the layer, so only the mean of many is a prediction. A state's shares are as the DFT code divides it among the atoms, and another division would give other shares.", "zero_of_the_shifts": "The blank only adds HfO₂ to HfO₂, which should shift nothing, yet its vacuum step lies 0.26 ± 0.05 V from that of the stack with no layer, for an unknown cause. So the zero of these shifts is unsure by about that much, and those from the blank were mostly more negative than the measured ones.", "threshold_shift_of_all_cells_V": {"mean": -1.719, "standard_error": 0.12, "cells": 122, "mean_from_the_stack_with_no_layer": -1.463}, "r2SCAN": {"vacuum_step_hafnia_less_silica_eV": 1.534, "slab_gap_eV": 2.27, "highest_filled_state_shares": {"O": 0.91, "Si": 0.0, "Hf": 0.05, "Rb": 0.04, "Mg": 0.0}, "lowest_empty_state_shares": {"O": 0.68, "Si": 0.27, "Hf": 0.0, "Rb": 0.04, "Mg": 0.0}, "threshold_shift_V": -3.388, "largest_force_left_eV_per_angstrom": 0.097, "dopants": {"Mg": {"effective_coordination_number": 3.8, "oxygen_bond_angstrom": 2.002, "share_of_its_oxygens_on_Si": 0.5, "share_of_its_oxygens_on_Hf": 0.5}, "Rb": {"effective_coordination_number": 4.05, "oxygen_bond_angstrom": 2.793, "share_of_its_oxygens_on_Si": 0.62, "share_of_its_oxygens_on_Hf": 0.38}}, "Si_O_Si_bridges": 47, "oxygens_on_one_Si": 3, "O_O_bonds": 0}, "structure_from_the_learned_potentials": {"cell_angstrom": [10.5, 10.5, 29.0], "elements": "O O O O O O O O O O Si O O Si O Si O Si Si Si O O Si O Si Si O O O O O O O O O Si Si Si Si O O O O Si Si Si Si O O O O O O Si O Si Si Si O Si Si O O O Si O O O O O O O Hf O O Hf O O O Hf Hf O Hf O Hf Hf Hf Hf O Hf O O Hf O O O Hf Hf Hf O O O O O O O O O O O O Hf Hf O Hf Hf O O O Hf O O Hf O O O O O Hf O O O O O O Hf O O Hf O O O O Hf O Rb Rb O Rb Mg Rb Mg Rb O Rb O O", "tags": "0000001010011001100101110011100000010111111100110101001010111010101111111112112222111122112121221122222111122212112212111111212121221221221122221111111111111", "positions_angstrom": [[5.554, 1.892, 6.141], [6.562, 4.452, 5.633], [10.26, 9.547, 7.578], [0.335, 1.472, 8.697], [4.855, 10.169, 7.505], [3.696, 0.195, 5.165], [6.287, 4.444, 12.377], [0.95, 10.071, 5.252], [1.407, 8.841, 12.44], [6.982, 8.707, 7.606], [5.445, 3.518, 6.435], [3.377, 7.818, 13.414], [4.728, 1.258, 11.331], [2.313, 3.588, 6.069], [0.058, 5.784, 7.844], [3.641, 7.016, 9.539], [2.211, 5.926, 12.197], [0.138, 5.9, 6.229], [1.889, 1.726, 8.301], [4.524, 7.959, 12.324], [4.656, 7.613, 8.41], [2.107, 7.108, 8.975], [1.653, 7.262, 13.144], [7.7, 3.902, 10.031], [2.177, 0.62, 5.625], [10.296, 10.442, 8.907], [6.899, 5.583, 14.691], [9.998, 0.176, 12.026], [4.295, 5.245, 14.116], [8.821, 9.131, 5.548], [3.919, 3.954, 5.977], [5.776, 3.847, 8.025], [0.394, 7.495, 5.88], [2.238, 0.575, 7.233], [6.264, 9.827, 5.365], [5.721, 10.441, 11.257], [7.304, 8.705, 5.993], [3.2, 1.787, 11.086], [0.773, 6.2, 9.222], [10.485, 6.902, 12.767], [8.869, 10.457, 9.674], [6.355, 5.823, 9.942], [3.864, 7.94, 10.839], [2.572, 4.896, 11.034], [7.601, 5.665, 6.075], [6.919, 4.729, 8.829], [8.661, 10.066, 11.249], [5.197, 9.457, 12.417], [7.612, 5.646, 7.698], [3.751, 5.462, 10.059], [9.173, 5.46, 5.628], [8.618, 8.485, 11.558], [2.057, 3.175, 7.616], [10.387, 9.056, 6.036], [0.883, 9.844, 9.997], [5.102, 0.3, 6.021], [5.758, 5.543, 13.599], [5.566, 8.991, 8.371], [1.228, 4.841, 10.053], [1.032, 10.118, 11.598], [7.128, 5.066, 11.164], [7.103, 7.134, 5.538], [5.734, 6.926, 12.619], [1.957, 2.213, 5.202], [9.472, 7.075, 11.565], [1.336, 4.87, 5.719], [5.809, 9.676, 9.836], [8.44, 5.828, 11.696], [2.916, 3.349, 11.514], [10.19, 7.005, 10.104], [2.908, 1.632, 9.522], [7.276, 0.321, 11.692], [4.865, 2.638, 18.136], [8.303, 1.595, 20.216], [4.872, 6.582, 19.895], [1.349, 7.15, 22.303], [1.088, 4.489, 19.475], [8.064, 3.697, 16.711], [8.349, 5.785, 23.779], [10.099, 4.485, 23.408], [4.851, 1.901, 22.306], [4.851, 5.782, 23.775], [10.056, 5.753, 19.742], [4.825, 1.58, 20.131], [1.513, 2.876, 18.26], [8.395, 8.239, 17.979], [6.597, 9.734, 23.405], [6.602, 4.489, 23.406], [6.62, 1.388, 18.07], [6.555, 0.071, 19.647], [6.598, 8.262, 22.013], [1.286, 3.555, 16.545], [1.348, 1.9, 22.307], [1.316, 6.943, 20.244], [1.348, 8.59, 23.828], [8.347, 0.532, 23.782], [4.655, 8.049, 18.217], [10.103, 0.368, 19.649], [10.097, 9.736, 23.406], [3.1, 3.011, 22.021], [10.099, 3.012, 22.02], [8.346, 8.591, 23.825], [4.852, 3.342, 23.832], [10.161, 6.955, 18.159], [10.36, 9.559, 18.02], [2.792, 6.781, 18.162], [5.175, 3.45, 16.413], [4.846, 0.532, 23.778], [10.099, 8.261, 22.016], [3.099, 8.263, 22.016], [6.25, 3.893, 18.954], [8.348, 7.15, 22.3], [2.909, 5.565, 19.681], [6.436, 9.089, 18.081], [4.848, 7.15, 22.301], [3.1, 4.485, 23.408], [1.406, 1.638, 20.16], [1.35, 5.781, 23.776], [3.014, 9.302, 18.074], [6.804, 5.638, 19.668], [8.348, 6.942, 20.214], [7.056, 6.464, 17.888], [1.314, 8.28, 18.613], [3.431, 3.921, 18.796], [8.35, 3.342, 23.832], [8.395, 9.66, 19.603], [10.096, 5.733, 21.82], [8.602, 8.495, 16.145], [8.349, 1.899, 22.308], [1.359, 9.626, 20.076], [1.348, 3.339, 23.835], [3.092, 0.484, 21.821], [3.094, 1.486, 17.996], [3.099, 5.734, 21.821], [10.095, 0.483, 21.822], [3.123, 0.25, 19.685], [4.849, 8.59, 23.829], [6.596, 0.484, 21.821], [8.167, 2.799, 18.404], [4.775, 9.523, 19.911], [1.346, 0.531, 23.78], [6.601, 5.734, 21.818], [6.602, 3.012, 22.018], [3.098, 9.737, 23.406], [1.546, 7.008, 14.726], [9.82, 5.578, 15.584], [6.374, 8.944, 15.041], [2.073, 0.878, 11.872], [3.01, 2.974, 14.728], [6.538, 4.982, 16.531], [6.966, 2.417, 14.683], [3.426, 6.66, 15.211], [10.012, 3.0, 11.172], [8.607, 4.425, 19.56], [0.245, 9.725, 15.339], [10.06, 1.918, 18.264], [4.697, 7.455, 16.377]]}, "structure_after_r2SCAN": {"cell_angstrom": [10.5, 10.5, 29.0], "elements": "O O O O O O O O O O Si O O Si O Si O Si Si Si O O Si O Si Si O O O O O O O O O Si Si Si Si O O O O Si Si Si Si O O O O O O Si O Si Si Si O Si Si O O O Si O O O O O O O Hf O O Hf O O O Hf Hf O Hf O Hf Hf Hf Hf O Hf O O Hf O O O Hf Hf Hf O O O O O O O O O O O O Hf Hf O Hf Hf O O O Hf O O Hf O O O O O Hf O O O O O O Hf O O Hf O O O O Hf O Rb Rb O Rb Mg Rb Mg Rb O Rb O O", "tags": "0000001010011001100101110011100000010111111100110101001010111010101111111112112222111122112121221122222111122212112212111111212121221221221122221111111111111", "positions_angstrom": [[5.554, 1.892, 6.141], [6.562, 4.452, 5.633], [10.26, 9.547, 7.578], [0.335, 1.472, 8.697], [4.855, 10.169, 7.505], [3.696, 0.195, 5.165], [6.23, 4.348, 12.291], [0.95, 10.071, 5.252], [1.405, 8.805, 12.427], [6.982, 8.707, 7.606], [5.445, 3.518, 6.435], [3.353, 7.741, 13.412], [4.701, 1.184, 11.34], [2.313, 3.588, 6.069], [0.058, 5.784, 7.844], [3.654, 6.974, 9.545], [2.172, 5.901, 12.134], [0.138, 5.9, 6.229], [1.889, 1.726, 8.301], [4.536, 7.863, 12.363], [4.656, 7.613, 8.41], [2.11, 7.067, 8.987], [1.641, 7.21, 13.14], [7.726, 3.917, 10.008], [2.177, 0.62, 5.625], [10.296, 10.442, 8.907], [6.851, 5.233, 14.678], [9.981, 0.158, 12.012], [4.216, 5.07, 14.038], [8.821, 9.131, 5.548], [3.919, 3.954, 5.977], [5.776, 3.847, 8.025], [0.394, 7.495, 5.88], [2.238, 0.575, 7.233], [6.264, 9.827, 5.365], [5.711, 10.381, 11.28], [7.304, 8.705, 5.993], [3.189, 1.746, 11.08], [0.774, 6.156, 9.243], [10.464, 6.878, 12.754], [8.859, 10.444, 9.652], [6.339, 5.821, 9.926], [3.912, 7.858, 10.856], [2.57, 4.848, 11.01], [7.601, 5.665, 6.075], [6.919, 4.729, 8.829], [8.651, 10.05, 11.229], [5.216, 9.365, 12.421], [7.612, 5.646, 7.698], [3.747, 5.404, 10.02], [9.173, 5.46, 5.628], [8.603, 8.465, 11.506], [2.057, 3.175, 7.616], [10.387, 9.056, 6.036], [0.87, 9.819, 9.988], [5.102, 0.3, 6.021], [5.709, 5.353, 13.601], [5.566, 8.991, 8.371], [1.222, 4.774, 10.028], [1.013, 10.084, 11.599], [7.098, 5.051, 11.158], [7.103, 7.134, 5.538], [5.722, 6.812, 12.697], [1.957, 2.213, 5.202], [9.444, 7.052, 11.564], [1.336, 4.87, 5.719], [5.807, 9.656, 9.834], [8.39, 5.822, 11.719], [2.913, 3.306, 11.5], [10.167, 6.942, 10.104], [2.922, 1.608, 9.505], [7.264, 0.289, 11.685], [4.866, 2.218, 18.074], [8.292, 1.184, 20.142], [4.861, 6.164, 19.829], [1.344, 6.717, 22.248], [1.074, 4.088, 19.318], [8.126, 3.299, 16.644], [8.343, 5.351, 23.724], [10.094, 4.052, 23.352], [4.846, 1.468, 22.251], [4.846, 5.348, 23.72], [10.049, 5.33, 19.7], [4.828, 1.17, 20.044], [1.506, 2.443, 18.17], [8.399, 7.845, 17.967], [6.592, 9.3, 23.35], [6.596, 4.055, 23.351], [6.629, 0.982, 18.0], [6.553, -0.329, 19.605], [6.592, 7.828, 21.958], [1.25, 3.022, 16.404], [1.343, 1.466, 22.252], [1.315, 6.505, 20.18], [1.342, 8.157, 23.773], [8.341, 0.098, 23.727], [4.654, 7.663, 18.207], [10.098, -0.037, 19.617], [10.091, 9.302, 23.351], [3.094, 2.577, 21.966], [10.094, 2.578, 21.964], [8.34, 8.157, 23.77], [4.847, 2.908, 23.777], [10.15, 6.543, 18.116], [10.356, 9.148, 18.011], [2.79, 6.367, 18.088], [5.205, 3.002, 16.319], [4.84, 0.098, 23.722], [10.094, 7.827, 21.961], [3.093, 7.829, 21.96], [6.248, 3.503, 18.836], [8.343, 6.716, 22.245], [2.903, 5.143, 19.61], [6.439, 8.691, 18.059], [4.842, 6.716, 22.246], [3.095, 4.052, 23.353], [1.408, 1.226, 20.072], [1.344, 5.347, 23.721], [2.991, 8.902, 18.041], [6.8, 5.226, 19.622], [8.344, 6.526, 20.144], [7.052, 6.063, 17.843], [1.308, 7.868, 18.586], [3.426, 3.51, 18.7], [8.344, 2.909, 23.777], [8.39, 9.249, 19.577], [10.091, 5.299, 21.765], [8.619, 8.167, 16.132], [8.344, 1.465, 22.252], [1.357, 9.203, 20.05], [1.343, 2.906, 23.78], [3.086, 0.05, 21.766], [3.097, 1.069, 17.917], [3.094, 5.301, 21.766], [10.089, 0.05, 21.767], [3.109, -0.156, 19.637], [4.843, 8.156, 23.774], [6.591, 0.05, 21.766], [8.169, 2.395, 18.354], [4.762, 9.11, 19.862], [1.34, 0.097, 23.725], [6.595, 5.3, 21.763], [6.596, 2.579, 21.963], [3.092, 9.303, 23.351], [1.524, 6.885, 14.706], [9.855, 5.31, 15.604], [6.372, 8.785, 15.152], [2.052, 0.846, 11.849], [3.104, 2.671, 14.679], [6.566, 4.557, 16.518], [7.045, 2.017, 14.668], [3.372, 6.449, 15.225], [9.978, 3.114, 11.554], [8.594, 4.01, 19.507], [0.232, 9.624, 15.454], [10.057, 1.497, 18.207], [4.697, 7.203, 16.321]]}, "run_times": ["melt and quench of 2 cells with the learned potential PET-MAD, 64 runs (157 atoms): 2,213 to 6,063 s each on 4 vCPUs (AMD EPYC, Intel Xeon).", "r²SCAN relaxation, 122 runs (157 atoms): 121 to 1,077 s each on 16 vCPUs (AMD EPYC, Intel Xeon).", "HSE06 single point, 4 runs (157 atoms): 434 to 821 s each on 16 vCPUs (AMD EPYC, Intel Xeon)."]}